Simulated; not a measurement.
{"fragment": "P2", "formula": "P2", "face": "Rh(211)", "about": "Part of a survey of atoms and small clusters of C, B, Si and P, some with N or O, which a precursor or co-reactant might leave in the thermal atomic layer deposition of Rh on itself. The slab was cut from the crystal at rev-vdW-DF2's lattice (a = 3.811 Å), and is 8.4 Å thick, with its lowest 50% of atoms held. It has (111) terraces three atoms wide, between (100) steps. In rev-vdW-DF2's tests of this slab with Cl, CO and an adatom, a finer k-mesh than the energies' moved an energy of adsorption by up to 0.02 eV (1.3%), a wider cell (where the site was the same) by 0.006 eV (0.4%), and more held layers by 0.03 eV (1.7%), where the percentages are of those energies' mean size. The clean slab has no moment in rev-vdW-DF2, but r²SCAN+rVV10 has a magnetic state that is 2 meV an atom lower, which isn't used.", "method": "Plane-wave PAW DFT. rev-vdW-DF2 made the structures and vibrations, from starts that learned potentials proposed, and r²SCAN+rVV10, optB88-vdW and RPBE are single points on those structures. optB88-vdW is close kin to rev-vdW-DF2, so their agreement shows little, and RPBE has no dispersion, so it binds large fragments too weakly. A star marks what is adsorbed. Each fragment is alone in its cell on a clean face, where a film that grows is crowded and rough. Energies are electronic, with no zero-point energy unless they say so. The slab is Rh72, with its lowest 36 atoms held, in a cell of 1.07 nm² by 22.5 Å, with a dipole correction. Its k-mesh is 2×2 shifted for structures and 3×3 for energies, which are extrapolated from a Gaussian smearing of 0.2 eV. Each energy had a search for lower electronic states. rev-vdW-DF2's also tested for a magnet, and the other methods have spin only where it found one. Free molecules and solids were relaxed in rev-vdW-DF2 too, in cells and meshes of their own, and each method has one cutoff for them and the slab. Atoms count as bonded within 1.22 times the sum of their covalent radii plus 0.1 Å, and hollows of different stacking aren't told apart. Wavenumbers are with the slab held still, so by the reduced mass the stretch of a bond to one of its atoms is too low, by up to about half where that atom is much the lighter.", "search": "The learned potential PET-MAD relaxed 40 starts, which were made by docking it at random sites. It then tried 16 changes to the lowest. Another learned potential relaxed 48 more starts. DFT relaxed 3 of the proposed structures.", "known_errors": ["Against 9 binding energies of H, O and small molecules on Ru, Rh and Ir, derived from measurements, the mean absolute error was 0.33 eV (29% of the mean size) in rev-vdW-DF2, 0.49 (43%) in r²SCAN+rVV10, 0.33 (29%) in optB88-vdW and 0.29 (25%) in RPBE. In rev-vdW-DF2, all of them were too strong. RPBE's error is mostly that of NH₃ and two alkanes, which it binds too weakly or not at all. In rev-vdW-DF2, 7 differences between them of over 0.2 eV (0.61 on average) were 25% off, and 100% had the right sign. So rev-vdW-DF2 missed our pass mark (0.2 eV and 25%, with differences under 50% off and 85% right in sign). Trends between faces are barely tested. No measured case had a halogen, a precursor or a large ligand, or was on Mo or a compound.", "No measured case had B, Si, P, a bare cluster or a C–C scission, and the error in an energy of formation grows with each atom.", "A random 75 early fragments were searched again, about three times as hard and from another seed. In rev-vdW-DF2 that found a state over 0.1 eV lower (3% of a mean formation energy) in 6 of them, by at most 0.8 eV. The larger ones among them had had about 50 to 65 starts on PET-MAD, where later ones have 112."], "first_starts_that_became_something_else_on_PET-MAD": {"2 P*": 28}, "formation_energy_eV": {"reaction": "2 PH3(g) → P2* + 3 H2(g)", "rev-vdW-DF2": -4.38, "r²SCAN+rVV10": -4.74, "optB88-vdW": -4.1, "RPBE": -3.35, "range": "1.39 eV, 34% of their mean size (0.64 eV without RPBE)", "signs": "agree"}, "formation_energy_per_atom_eV": {"rev-vdW-DF2": -2.19, "r²SCAN+rVV10": -2.37, "optB88-vdW": -2.05, "RPBE": -1.67}, "in_rev-vdW-DF2": {"bonded": "P to 3 Rh; P to 4 Rh", "bonds_to_the_slab_Å": {"P1–Rh(s)": [2.26, 2.26, 2.49], "P2–Rh(s)": [2.26, 2.3, 2.35, 2.39]}, "own_bonds_Å": {"P1–P2": 2.36}, "bader_charge_e": 0.2, "bader_charges_e": {"P1": 0.12, "P2": 0.08}, "work_function_eV": {"clean": 5.15, "with_it": 5.15}, "d_band_centre_of_the_bonded_atoms_when_clean_eV": -1.78, "largest_move_of_a_slab_atom_Å": 0.15, "wavenumbers_cm-1": "144 228 241 252 304 338", "poses_and_their_eV_above_it_on_the_structures_mesh": [["P to 3 Rh; P to 4 Rh", 0.0], ["P to 2 Rh; P to 5 Rh", 0.36]], "structure_Å": "P1 0.00 0.00 0.83; P2 -0.12 -2.34 0.54; Rh(s) -0.84 -0.98 -1.30; Rh(s) -0.52 1.63 -0.64; Rh(s) 1.71 -0.13 -0.63; Rh(s) 1.28 -2.71 -1.31; Rh(s) -0.18 -4.55 0.06; Rh(s) -2.32 -2.79 0.05"}, "doubts": ["Some of these results are doubtful; see the notes after them."], "notes_on_the_results": {"doubts": ["It has a pose 0.93 eV lower in rev-vdW-DF2 that counts as broken, though its P–P distance is only 3.03 Å, so its energy depends on where a bond is taken to end.", "In DFT 1 of its 3 starts didn't stay whole, and the lowest of those became 2 P*, so this minimum may be a high and short-lived one, whose energy is no guide to how strongly the face binds it."]}, "run_times": ["a search for a fragment's poses with the learned potential PET-MAD (74 atoms): 187 s on 16 vCPUs (AMD EPYC).", "relaxations with a learned potential, and not DFT (74 atoms): 8 s on one shared H100.", "rev-vdW-DF2 relaxation of a slab, 4 runs (72 to 74 atoms): 34 to 174 s each on 16 vCPUs (AMD EPYC, Intel Xeon).", "rev-vdW-DF2 single point on a slab, with a search for lower electronic states, 3 runs (72 to 74 atoms): 15 to 930 s each on 16 vCPUs (AMD EPYC, Intel Xeon).", "r²SCAN+rVV10 single point on a slab, with a search for lower electronic states, 2 runs (72 to 74 atoms): 139 to 290 s each on 16 vCPUs (AMD EPYC, Intel Xeon).", "optB88-vdW single point on a slab, with a search for lower electronic states, 2 runs (72 to 74 atoms): 33 to 36 s each on 16 vCPUs (AMD EPYC).", "RPBE single point on a slab, with a search for lower electronic states, 2 runs (72 to 74 atoms): 38 to 61 s each on 16 vCPUs (AMD EPYC).", "rev-vdW-DF2 force constants of an adsorbate by finite differences in the DFT code (74 atoms): 300 s on 16 vCPUs (Intel Xeon)."]}